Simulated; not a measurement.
{"formula": "NiCO3", "space_group": "R-3c", "property": "relaxed structure and ground state", "method": {"name": "optB86b-vdW", "program": "VASP 6.6.1", "in_general": "The crystal is relaxed with density functional theory in VASP, a plane-wave PAW code, using optB86b-vdW, a nonlocal van der Waals functional, with spin. DFT starts from a learned potential's guess (PET-MAD or PET-OMat) where that lies near the starting structure, and from the starting structure too where the guess goes far. A few collinear magnetic orders are tried wherever a moment survives, and the relaxation keeps the starting symmetry unless such an order lowers it. All this is at 0 K, for perfectly ordered crystals, without zero-point energy, spin–orbit coupling or a Hubbard U. VASP gives the energies, forces and stresses, and our own optimiser moves the atoms and the cell, with the stress corrected for the finite cutoff.", "caveats": ["This functional's exchange is a GGA's, which makes a magnetic insulator's gap far too narrow, or closes it. In our test rev-vdW-DF2 gave NiCl₂ 1.0 eV, where HSE06 gave 4.2."]}, "notes": ["This functional's exchange is a GGA's, which makes a magnetic insulator's gap far too narrow, or closes it. In our test rev-vdW-DF2 gave NiCl₂ 1.0 eV, where HSE06 gave 4.2."], "values": {"volume_Å3_per_atom": 8.95, "density_g_per_cm3": 4.41, "formation_energy_eV_per_atom": -1.222, "band_gap_eV": 1.56, "least_direct_gap_eV": 1.6, "magnetic_order": "antiferromagnetic", "net_spin_moment_μB_per_formula_unit": 0.0, "largest_atomic_spin_moment_μB": 1.53}, "structure": {"cell": {"a": 4.607, "c": 14.599}, "sites": [["Ni", "6b", 0, 0, 0], ["C", "6a", 0, 0, 0.25], ["O", "18e", 0.281, 0, 0.25]], "relaxed_in": "optB86b-vdW", "starting_structure": "a measured one from the Crystallography Open Database", "before_relaxation": {"space_group": "R-3c", "cell": {"a": 4.612, "c": 14.735}, "sites": [["Ni", "6b", 0, 0, 0], ["C", "6a", 0, 0, 0.25], ["O", "18e", 0.2799, 0, 0.25]]}}, "measured": ["Measured at an unlisted temperature: a = 4.612 Å and c = 14.735 Å (Pertlik, Acta Crystallographica C, 1986; COD 9007712). The relaxed volume is 1.1% smaller. In the measured cell, the relaxed fractional coordinates put every atom within 0.01 Å of its measured place."], "notes_on_the_results": {"notes": ["Relaxed NiCO₃: space group R-3c, 10 atoms in the primitive cell, 8.95 Å³ per atom, 4.41 g/cm³", "Neighbours: Ni has 6 O at 2.07 Å [NiO₆ octahedron]. C has 3 O at 1.29 Å. O has 1 C at 1.29 Å and 2 Ni at 2.07 Å. The shortest Ni–Ni distance is 3.61 Å.", "Formation energy: −1.222 eV per atom, from ferromagnetic fcc Ni (space group Fm-3m), graphite (space group P6_3/mmc) and O₂ molecules.", "Magnetism: antiferromagnetic, with no net moment. Spins are opposed in all of the Ni–Ni pairs at 3.61 Å and in none at 4.61 Å. The spins form alternating (001) layers, 2.4 Å apart. The moments within atomic spheres, whose radii are about 0.4 of each atom's shortest bond and so grow with it, are Ni ±1.53 μB.", "This is the lowest state found from seven collinear starts. On the structure relaxed from parallel spins, rougher runs with fewer k-points give the states these energies in meV per Ni, by the share of Ni–Ni pairs that are opposed: this order (all at 3.61 Å and none at 4.61 Å), −31; 2/3 at 3.61 Å and 2/3 at 4.61 Å, −19.1; half at 3.61 Å and none at 4.61 Å, −15.4; half at 3.61 Å and 2/3 at 4.61 Å, −11.8; parallel, 0. With each relaxed and with the full k-points, this state lies 31 meV per Ni below parallel spins. The list leaves out further states, from −5.0 up.", "Band gap (optB86b-vdW): 1.56 eV, indirect, from a point near k = (0.23, 0.14, 0.98) to a point near k = (0.07, 0.33, 0.33). The least direct gap is 1.60 eV, at a point near k = (0.27, 0.13, 0.66). Here k is in the reciprocal axes of the conventional cell."]}, "run_times": {"this_calculation": ["VASP, optB86b-vdW single point, 6 runs (10 atoms): from 24 s (4×4×4 k-mesh, light settings) to 1.7 min (245 k-points, spin-polarised) on 16 vCPUs, summing to 5.5 min.", "VASP, optB86b-vdW single point, 4 runs (20 atoms, 32 k-points, spin-polarised, light settings): 59 to 98 s each on 32 vCPUs, summing to 4.8 min.", "The learned potential PET-OMat, finite-difference Hessian to precondition DFT's relaxation, 2 runs (10 atoms): 9 to 11 s each on 4 vCPUs (AMD EPYC).", "VASP, optB86b-vdW relaxation, 2 runs (10 atoms, spin-polarised): 2.0 min (4×4×4 k-mesh, 3 steps) and 4.2 min (100 k-points, 7 steps) on 16 vCPUs.", "VASP, optB86b-vdW single point with band energies (10 atoms, 245 k-points, bands at 372 k-points, spin-polarised): 4.9 min on 16 vCPUs (AMD EPYC).", "Together these used 7.0 vCPU-hours."]}}